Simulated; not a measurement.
{"formula": "LaIn2Sn", "space_group": "P4/mmm", "property": "plasma frequency and Fermi velocity", "method": {"name": "r²SCAN", "program": "The DFT code and BoltzTraP2 26.3.1", "known_error": "In our tests on 28 metals, its plasma frequencies missed the measured ones by 13% in the median and were mostly too high, most of all in the magnets Fe and FeSn, at 1.7 and 2.6 times the measured."}, "notes": ["BoltzTraP2 interpolated the bands from 1144 irreducible k-points. The sums over the Fermi surface are at 300 K, without spin–orbit coupling. The plasma frequency is Drude's, unscreened. All electrons are taken to have one mean free path λ, which isn't calculated. Correlations that make electrons heavier are left out."], "values": {"plasma_frequency_eV": 6.43, "rms_fermi_velocity_1e5_m_per_s": 9.24, "resistivity_times_mean_free_path_1e-16_ohm_m2": 12.0, "lowest_plasma_frequency_eV": 6.24, "highest_plasma_frequency_eV": 6.77, "resistivity_times_mean_free_path_along_best_axis_1e-16_ohm_m2": 11.1, "resistivity_times_mean_free_path_along_worst_axis_1e-16_ohm_m2": 12.6}, "structure": {"cell": {"a": 4.717, "c": 4.908}, "sites": [["La", "1a", 0, 0, 0], ["In", "2e", 0, 0.5, 0.5], ["Sn", "1c", 0.5, 0.5, 0]], "relaxed_in": "r²SCAN", "starting_structure": "a calculated one from the Alexandria database"}, "ground_state": {"method": "r²SCAN", "program": "dft", "energy_above_hull_meV_per_atom": 0, "magnetic_order": "none"}, "notes_on_the_results": {"notes": ["The plasma frequency is 6.24 eV in the ab plane and 6.77 along c, with a root mean square of 6.43. On their own k-mesh, these sums have 0.51 states per eV and atom at the Fermi level.", "The resistivity times λ is 12.6 × 10⁻¹⁶ Ω m² in the ab plane and 11.1 along c, with a harmonic mean of 12.0."]}, "run_times": {"this_property": ["r²SCAN single point with band energies, 6 runs (4 atoms, 392 k-points): from 11 s (bands at 75 k-points) to 24 s (bands at 320 k-points) on 4 vCPUs (AMD EPYC), summing to 1.8 min.", "r²SCAN single point with band energies (4 atoms, 392 k-points, bands at 1,144 k-points): 16 s on 16 vCPUs (AMD EPYC).", "BoltzTraP2, band interpolation and Boltzmann transport, 4 runs (4 atoms, 4 bands): from 11 s (75 irreducible k-points) to 16 s (1,144 irreducible k-points) on 4 vCPUs (Intel Xeon), summing to 49 s.", "Together these used 15 vCPU-minutes."]}}